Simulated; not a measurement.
{"formula": "Mg3Al4Ge2", "space_group": "P-62m", "property": "Bader charges", "method": {"name": "r²SCAN, with Bader's analysis of the density", "program": "our DFT code", "known_error": "In our tests on over 100 crystals, our DFT code's and VASP's mean charges of an element differed by 0.01 e in the median, and by about 0.3 e at most, in perchlorates, where our DFT code's match a calculation with all the electrons."}, "notes": ["Sites are numbered by element in the order of the structure's list, and are given only where an element's atoms differ by 0.05 e or more.", "A Bader charge is not an oxidation state: in a salt it's usually smaller, and in an alloy it also counts how the atoms share the space.", "Our own script averages the atoms' charges, and gives any maximum of the density on a bond between two like atoms of a non-metal or metalloid to those atoms.", "Electrons between the atoms, as in an electride, count as an atom's unless the density has a maximum there."], "values": {"mean_charges_e": {"Mg": 1.57, "Al": 0.13, "Ge": -2.62}, "charges_of_unlike_sites_e": {"Al1": -1.06, "Al2": 0.53}, "mean_basin_volumes_Å3": {"Mg": 6.8, "Al": 18.2, "Ge": 36.5}}, "structure": {"cell": {"a": 6.754, "c": 4.208}, "sites": [["Mg", "3f", 0.421, 0, 0], ["Al", "1a", 0, 0, 0], ["Al", "3g", 0.7529, 0, 0.5], ["Ge", "2d", "1/3", "2/3", 0.5]], "relaxed_in": "r²SCAN", "starting_structure": "a calculated one from the Alexandria database"}, "ground_state": {"method": "r²SCAN", "program": "our DFT code", "energy_above_hull_meV_per_atom": 106, "magnetic_order": "none"}, "run_times": {"this_property": ["Our DFT code, r²SCAN single point with Bader charges (9 atoms, 768 k-points): 30 s on 4 vCPUs (Intel Xeon)."]}}